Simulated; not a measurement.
{"formula": "Bi2S3", "space_group": "Pnma", "property": "the optical frequencies, with the atoms that move in each", "method": {"name": "lattice dynamics at Γ, starting from the crystal as relaxed in optB88-vdW", "program": "VASP 6.6.1", "run_in": "optB88-vdW", "as_run": ["VASP calculated the vibrations at Γ from displacements in optB88-vdW, for the relaxed crystal."], "in_general": "The harmonic frequencies at the zone centre of the primitive cell are calculated in the ground state's own method and magnetic order, for a metal or an insulator. They leave out the longitudinal shift, anharmonicity and the rest of the zone, so they can't show that a crystal is stable. Against 15 or more crystals' measurements, r²SCAN's and HSE06's highest frequency was typically 2 or 3% off, more if soft. Our DFT code gives the force constants, or VASP the forces on displaced atoms, from which our own scripts take them. The scripts impose the crystal's symmetry and the acoustic sum rule, and find the modes."}, "notes": ["VASP calculated the vibrations at Γ from displacements in optB88-vdW, for the relaxed crystal."], "caution": "Some of these results are doubtful; see the notes after them.", "structure": {"cell": {"a": 11.406, "b": 4.026, "c": 11.153}, "sites": [["Bi", "4c", 0.0103, 0.25, 0.1738], ["Bi", "4c", 0.3382, 0.25, 0.9664], ["S", "4c", 0.0502, 0.25, 0.6297], ["S", "4c", 0.2157, 0.25, 0.3057], ["S", "4c", 0.3781, 0.25, 0.5569]], "relaxed_in": "optB88-vdW", "starting_structure": "a measured one from the Crystallography Open Database"}, "values": {"lowest_optical_vibration_at_Γ_in_cm⁻¹": 17, "highest_vibration_at_Γ_without_the_longitudinal_shift_in_cm⁻¹": 285}, "notes_on_the_results": {"notes": ["Optical vibrations at Γ in cm⁻¹, each with the element that has the largest share of its kinetic energy: 17 (85% Bi), 27 (93% Bi), 32 (93% Bi), 33 (97% Bi), 36 (97% Bi), 39 (96% Bi), 43 (91% Bi), 45 (95% Bi), 46 (94% Bi), 50 (96% Bi), 51 (96% Bi), 54 (94% Bi), 54 (81% Bi), 58 (87% Bi), 70 (91% Bi), 76 (82% Bi), 77 (79% Bi), 82 (87% Bi), 82 (94% Bi), 95 (93% Bi), 101 (90% Bi), 103 (81% S), 112 (71% S), 116 (85% S), 131 (88% S), 163 (98% S), 171 (99% S), 174 (97% S), 175 (94% S), 179 (81% S), 181 (89% S), 183 (96% S), 183 (95% S), 190 (96% S), 193 (95% S), 195 (96% S), 196 (95% S), 205 (99% S), 205 (99% S), 206 (91% S), 208 (95% S), 209 (96% S), 216 (99% S), 218 (98% S), 227 (97% S), 231 (95% S), 232 (94% S), 234 (92% S), 245 (96% S), 249 (96% S), 257 (92% S), 257 (95% S), 263 (89% S), 265 (95% S), 269 (94% S), 273 (94% S), 285 (92% S). In a polar crystal these are the transverse frequencies.", "The lowest frequency is too near zero to tell whether the crystal would distort, since for such a vibration a real one under 20 cm⁻¹ can't be told from an imaginary one.", "Each element's frequency in cm⁻¹, if one of its atoms moved in every primitive cell, all in step, with the other atoms held, as a root mean square over sites and directions: Bi 82 and S 205. The root mean square of all the frequencies at Γ, with the three acoustic ones as zero, is 167 cm⁻¹."], "on_the_method": {"caveats": ["The lowest frequency is too near zero to tell whether the crystal would distort, since for such a vibration a real one under 20 cm⁻¹ can't be told from an imaginary one."]}}, "run_times": {"this_calculation": ["VASP, optB88-vdW forces in one displaced cell for Γ phonons, 40 runs (20 atoms): from 4.7 min (40 k-points) to 37 min (192 k-points) on 16 vCPUs, summing to 9.2 h."]}}